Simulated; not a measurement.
{"formula": "Sc3Mg5", "space_group": "Im-3m", "property": "relaxed structure and formation energy", "method": {"name": "r²SCAN", "program": "dft", "known_error": "On alloys and other crystals with few anions or none in our tests, it missed measured formation enthalpies by 0.05 eV per atom and volumes by 1.5% on average. Its competing phases and elements may have used any of our builds. Put on one zero, their energies agreed within 0.13 meV per atom in nine of ten, but about one magnetic run in fifty ended in another state."}, "notes": ["The hull is built from a list of measured and predicted phases of these elements, in the same method. Most of those were relaxed by a learned potential and then loosely by DFT, which in a few left the potential's cell as it was.", "In our tests the cohesive energies of 22 transition metals missed by 0.4 eV per atom on average, and a compound carries its elements' errors in proportion.", "The states at the Fermi level are averaged over about 0.1 eV.", "A label such as Mg1 counts that element's sites, in the structure's order.", "The formation energy is relative to hcp Sc (ferromagnetic in r²SCAN, unlike the real metal; the moments lower that metal by about 40 meV per Sc atom) and hcp Mg."], "caution": "Some of these results are doubtful; see the notes after them.", "structure": {"cell": {"a": 7.176}, "sites": [["Sc", "6b", 0, 0.5, 0.5], ["Mg", "2a", 0, 0, 0], ["Mg", "8c", 0.25, 0.25, 0.25]], "relaxed_in": "r²SCAN", "before_relaxation": {"source": "a calculated one, made by putting other elements into a structure from the Materials Project or the Crystallography Open Database and relaxing it with the learned potential PET-OMat", "space_group": "I4/mmm", "cell": {"a": 6.617, "c": 8.512}, "sites": [["Sc", "2a", 0, 0, 0], ["Sc", "4c", 0, 0.5, 0], ["Mg", "2b", 0, 0, 0.5], ["Mg", "8f", 0.25, 0.25, 0.25]]}}, "values": {"formation_energy_eV_per_atom": -0.035, "energy_above_hull_meV_per_atom": 1, "cohesive_energy_eV_per_atom": 2.61, "band_gap_eV": 0.0, "states_at_fermi_level_per_eV_per_atom": 0.67, "unenhanced_sommerfeld_coefficient_mJ_per_K2_per_mol_of_atoms": 1.58, "density_g_per_cm3": 2.3, "volume_Å3_per_atom": 23.09, "magnetic_order": "none", "dimensions_of_bonding": 3, "is_polar": false, "nearest_neighbours_Å": {"Mg–Mg": 3.11, "Sc–Mg": 3.11}, "neighbours": {"Sc": "10 Mg (8 at 3.11 and 2 at 3.59 Å) and 4 Sc at 3.59 Å", "Mg1": "8 Mg at 3.11 Å and 6 Sc at 3.59 Å", "Mg2": "8 Mg (2 at 3.11 and 6 at 3.59 Å) and 6 Sc at 3.11 Å"}, "lowest_mixture_of_other_formulas": [{"formula": "ScMg", "space_group": "Pm-3m", "share_of_atoms": 0.5, "formation_energy_eV_per_atom": -0.039, "structure_is_from": "the Materials Project"}, {"formula": "ScMg3", "space_group": "P6_3/mmc", "share_of_atoms": 0.5, "formation_energy_eV_per_atom": -0.033, "structure_is_from": "the Materials Project"}], "energy_above_that_mixture_meV_per_atom": 1}, "notes_on_the_results": {"notes": ["DFT reaches this structure both by itself and after a learned potential has taken the relaxation's first steps. No distortion of lower symmetry was looked for, except any that an order of spins or orbitals brings, so the crystal may be unstable against one.", "The crystal's relaxation began in space group I4/mmm with 8 atoms in the primitive cell, and ended within 0.03 Å of the higher symmetry of space group Im-3m.", "Another structure of this formula, one from Alexandria in space group Cmmm, lies 1 meV per atom above the crystal, which counts as a tie, and has nearly the same volume.", "No lower state came from starting with parallel or opposed spins."]}, "run_times": {"relaxation_and_ground_state": ["r²SCAN single point, 8 runs (8 atoms): from 11 s (256 k-points, light settings) to 41 s (256 k-points, spin-polarised, light settings) on 4 vCPUs (Intel Xeon), summing to 2.7 min.", "r²SCAN single point, 4 runs (16 atoms, 128 k-points, spin-polarised, light settings): 6 to 17 s each on 16 vCPUs, summing to 39 s.", "r²SCAN relaxation, 3 runs (8 atoms): from 15 s (192 k-points, 6 steps) to 21 s (6×6×6 k-mesh, 4 steps) on 4 vCPUs (Intel Xeon), summing to 51 s.", "r²SCAN relaxation, 3 runs (8 atoms): from 13 s (8×8×8 k-mesh, 4 steps) to 45 s (192 k-points, spin-polarised, 11 steps) on 16 vCPUs (Intel Xeon), summing to 99 s.", "r²SCAN single point with band energies (8 atoms, 256 k-points, bands at 150 k-points): 10 s on 16 vCPUs (Intel Xeon).", "Together these used 54 vCPU-minutes."]}}